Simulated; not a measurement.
{"formula": "FeRuO4", "space_group": "P2_1/c", "property": "dielectric response", "method": {"name": "r²SCAN+U (U = 2.5 eV on Fe) finite displacements for the vibrations and the Born charges, by forces and Berry phases, and HSE06 perturbation theory for the electronic permittivity, at 0 K, in its magnetic order", "program": "dft", "known_error": "In our tests of this method on magnetic insulators in which HSE06 gave a value, most of them with a U, the electronic permittivity was typically 5% from the measured one (12 crystals, whose mean errors reached 10%), and the static one typically 7% (15, many measured at room temperature, whose mean errors reached 21%), but no tested crystal had a moment on a 4d or 5d metal."}, "notes": ["Perturbation theory here doesn't take r²SCAN with spin, so the electronic permittivity is HSE06's, on the same structure.", "The indices and the reflectance, at normal incidence, hold well below the gap and above the vibrations, and the polarisability is by Clausius and Mossotti's relation. A single permittivity is a mean over directions, and the single index and the reflectance follow from the mean electronic permittivity. The principal indices are listed lowest first, and the birefringence is their spread.", "Tensors have x along a and y in the plane of a and b, and a Born tensor is that of the atom at its site's listed position, with a row for each direction of the field. An element's sites are numbered in the structure's order.", "The listed frequencies are harmonic, at Γ and transverse, with each degenerate set given once. Stability away from Γ wasn't calculated.", "The remaining notes are on the crystal's structure and ground state.", "r²SCAN+U can choose the wrong magnetic order, or give one to a crystal that really has none."], "caution": "Some of these results are doubtful; see the notes after them.", "values": {"static_permittivity": 40.9, "electronic_permittivity": 9.68, "ionic_permittivity": 31.2, "refractive_index": 3.11, "principal_refractive_indices": [3.089, 3.111, 3.132], "birefringence": 0.042, "reflectance_below_the_gap": 0.264, "electronic_polarisability_Å3_per_formula_unit": 11.2, "static_permittivity_tensor": [[48.5, 0, 9.8], [0, 35.6, 0], [9.8, 0, 38.6]], "electronic_permittivity_tensor": [[9.54, 0, 0], [0, 9.68, 0], [0, 0, 9.81]], "born_charges_e": [{"site": "Fe", "mean": 4.54, "tensor": [[5.16, 2.44, 1.1], [1.34, 3.78, -1.62], [1.33, 0.08, 4.69]]}, {"site": "Ru", "mean": 8.23, "tensor": [[7.52, -1.04, -0.87], [0.69, 8.43, 1.07], [0.19, -1.07, 8.73]]}, {"site": "O1", "mean": -3.07, "tensor": [[-3.89, 1.77, -0.81], [1.73, -2.65, -0.22], [-0.91, -0.21, -2.67]]}, {"site": "O2", "mean": -3.31, "tensor": [[-2.45, -1.42, 0.69], [-1.21, -3.45, 2.01], [0.15, 1.68, -4.04]]}], "infrared_active_frequencies_cm-1": [124, 126, 156, 157, 178, 256, 263, 281, 285, 324, 325, 345, 359, 395, 484, 485, 490, 546, 559, 617, 619], "permittivity_that_each_adds": [0.78, 2.74, 0.15, 3.04, 0.0, 0.33, 2.23, 5.21, 4.78, 2.76, 0.21, 1.87, 0.01, 1.57, 0.1, 0.28, 0.42, 2.39, 1.97, 0.36, 0.04], "other_optical_frequencies_cm-1": [126, 283, 283, 401, 402, 408, 496, 544, 626, 668, 675, 757], "highest_polar_longitudinal_frequency_cm-1": 781}, "structure": {"cell": {"a": 5.486, "b": 4.571, "c": 5.484, "beta": 113.27}, "sites": [["Fe", "2a", 0, 0, 0], ["Ru", "2d", 0.5, 0, 0.5], ["O", "4e", 0.1616, 0.1924, 0.3592], ["O", "4e", 0.3539, 0.7064, 0.6623]], "relaxed_in": "r²SCAN+U (U = 2.5 eV on Fe)", "starting_structure": "a calculated one from the Alexandria database"}, "ground_state": {"method": "r²SCAN+U", "program": "dft", "energy_above_hull_meV_per_atom": 0, "magnetic_order": "antiferromagnetic"}, "notes_on_the_results": {"notes": ["Of the 31.2 that the ions add to the mean permittivity, 5.21 comes from the vibration at 281 cm⁻¹ (kinetic energy 39% Fe, 31% O and 30% Ru), 4.78 from that at 285 cm⁻¹ (57% O, 22% Fe and 21% Ru) and 3.04 from that at 157 cm⁻¹ (59% Fe and 32% Ru). The lowest vibration that adds 0.1 or more is at 124 cm⁻¹ (59% Fe and 38% Ru), and adds 0.78. The polar vibrations' mean frequency, weighted by what each adds and taken over inverse squares, is 230 cm⁻¹.", "The lowest optical vibration's kinetic energy is 59% Fe and 38% Ru, and the highest one's 100% O.", "Where the gap without exact exchange is narrow or closed, as it is here, HSE06's electronic permittivity can be far off.", "Whether it has a gap depends on its magnetic state, since it is a metal in at least one other that was tried.", "The structure's symmetry forbids piezoelectricity.", "A comparison in PBEsol, with a U of 3.5 eV on Fe and 3.5 eV on Ru, on the crystal relaxed again, gave no result. In PBEsol+U the least direct gap is only 0.26 eV, under our limit of 0.3 eV, below which the response to a field may not be converged. That relaxation, and any run in PBEsol with phonons or Berry phases, count in this record's times, but not in its values.", "The remaining notes are on the crystal's structure and ground state.", "The crystal has moments on Ru, which has no U, and in our tests on such compounds the gap in r²SCAN+U was typically a third of HSE06's.", "The ground state leaves out spin–orbit coupling, which is strong on Ru, and can change or remove the moments, and with them the order and any gap."]}, "run_times": {"this_property": ["r²SCAN+U finite-difference Γ-point phonons with their ground state (12 atoms, 288 k-points, spin-polarised): 7.3 min on 16 vCPUs (AMD EPYC).", "r²SCAN+U single point with Berry-phase polarisation, 19 runs (12 atoms, 392 k-points, spin-polarised): 20 to 30 s each on 16 vCPUs (AMD EPYC), summing to 8.6 min.", "HSE06 single point, with its SCF unconverged (12 atoms, 64 k-points, spin-polarised): 74 s on 16 vCPUs (AMD EPYC).", "HSE06 single point (12 atoms, 64 k-points, spin-polarised): 3.8 min on 16 vCPUs (AMD EPYC).", "HSE06 DFPT permittivity and Born charges with their ground state (12 atoms, 64 k-points, further k-points of its own for the field's response, spin-polarised): 7.9 min on 32 vCPUs (AMD EPYC).", "PBEsol+U single point, 7 runs (12 atoms, spin-polarised): from 5 s (36 k-points, light settings) to 11 s (72 k-points) on 4 vCPUs (AMD EPYC), summing to 56 s.", "PBEsol+U single point, 2 runs (12 atoms, 288 k-points, spin-polarised): 12 to 13 s each on 16 vCPUs (AMD EPYC).", "PBEsol+U relaxation (12 atoms, 150 k-points, spin-polarised, 6 steps): 15 s on 16 vCPUs (AMD EPYC).", "PBEsol+U search for the lowest filling of the orbitals (12 atoms, 24 k-points, spin-polarised, light settings): 25 s on 4 vCPUs (AMD EPYC).", "PBEsol+U single point with band energies, 4 runs (12 atoms, 288 k-points, spin-polarised): from 10 s (bands at 8 k-points) to 25 s (bands at 468 k-points) on 16 vCPUs (AMD EPYC), summing to 61 s.", "Together these used 10 vCPU-hours."]}}